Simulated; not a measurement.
{"formula": "K2Pb2S3", "space_group": "I2_13", "property": "Bader charges", "method": {"name": "r²SCAN+rVV10, with Bader's analysis of the density", "program": "our DFT code", "known_error": "In our tests on over 100 crystals, our DFT code's and VASP's mean charges of an element differed by 0.01 e in the median, and by about 0.3 e at most, in perchlorates, where our DFT code's match a calculation with all the electrons."}, "notes": ["A Bader charge is not an oxidation state: in a salt it's usually smaller, and in an alloy it also counts how the atoms share the space.", "Our own script averages the atoms' charges, and gives any maximum of the density on a bond between two like atoms of a non-metal or metalloid to those atoms.", "The values leave out spin–orbit coupling.", "The remaining notes are on the crystal's structure and ground state.", "Without spin–orbit coupling, the gap in r²SCAN+rVV10 of a compound of Pb, Bi or Po can be far wider than the real one, as it is in PbTe and Bi₂Te₃.", "With spin–orbit coupling a gap in r²SCAN+rVV10 is usually too narrow, so it needn't be nearer the real one than the gap without."], "structure": {"cell": {"a": 9.415}, "sites": [["K", "8a", 0.0538, 0.0538, 0.0538], ["Pb", "8a", 0.2789, 0.2789, 0.2789], ["S", "12b", 0.3398, 0, 0.25]], "relaxed_in": "r²SCAN+rVV10", "starting_structure": "a calculated one, made by putting other elements into a structure from the Materials Project or the Crystallography Open Database and relaxing it with the learned potential PET-OMat"}, "values": {"mean_charges_e": {"K": 0.79, "Pb": 0.92, "S": -1.14}, "mean_basin_volumes_Å3": {"K": 20.2, "Pb": 32.2, "S": 34.6}}, "ground_state": {"method": "r²SCAN+rVV10", "program": "our DFT code", "energy_above_hull_meV_per_atom": 44, "magnetic_order": "none"}, "notes_on_the_results": {"notes": ["The remaining notes are on the crystal's structure and ground state.", "The crystal lies 44 meV per atom above another structure of this formula, one from our own calculations in space group Fdd2."]}, "run_times": {"this_property": ["Our DFT code, r²SCAN+rVV10 single point with Bader charges (14 atoms, 5×5×5 k-mesh): 17 s on 4 vCPUs (AMD EPYC)."]}}